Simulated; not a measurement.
{"material": "amorphous Hf₆₃Si₃₇ oxide", "family": "amorphous high-κ oxides", "design": {"base": "Hf", "second": "Si", "second_percent": 37, "third": null, "third_percent": 0, "fourth": null, "fourth_percent": 0, "nitrogen": 0}, "nominal_atomic_percent": {"Hf": 21.0, "O": 66.67, "Si": 12.33}, "method": "One cell of this glass, which learned potentials quenched from the melt and DFT then relaxed. One cell's values scatter about the glass's. Springs kept the hot anions from pairing. So fast a quench leaves more disorder than a real glass has, and the composition may really crystallise or unmix. VASP then calculated the cells in r²SCAN+rVV10 at one k-point, without spin. A learned potential proposes how the ions follow a strain or a field, and directions in which it slides are pinned. That can leave one cell's modulus a fifth too high. The moduli are Voigt's averages, an upper bound. Neighbours are counted within 1.32 times the cation's usual distance to its three nearest anions, and their means are over the cations. The mean bond length averages each kind of bond's median. The formation energy is from the elements' crystals and molecules, with no correction. The electrons' responses are plain r²SCAN's. The spectrum is of independent electrons on a finer mesh, with the empty bands raised by HSE06's shift. Tauc's line is fitted where α is 30,000 to 200,000 per cm, and no gap is given where it ends well below the cells' lowest transitions. The index is at 633 nm, from ε∞ in a finite field, with that spectrum's dispersion.", "check_against_measurements": {"summary": "Against measurements on dense films and bulk glasses of oxides and oxynitrides, this method's mean error, and its root-mean-square error in a change, were: density 1% low and 5% (45 cases); Young's modulus 18% low and 21% (29 cases); index 1% high and 3% (34 cases); dielectric constant κ 3% low and 37% (76 cases); Tauc gap 13% low and 23% (31 cases, and 1 with no value). Over amorphous materials of all sorts, they were 1% high and 2% for 50 bond lengths, and 1% high and 13% for 53 coordination numbers. No formation energy or thermal conductivity was compared.", "properties": {"density": {"bar": "met", "least_change_taken_as_resolved": "12%"}, "Young's modulus": {"bar": "missed, with an error in a change of 21% (23% among films), against a bar of 11% and 64% for predicting no change", "least_change_taken_as_resolved": "26%"}, "refractive index": {"bar": "missed, with an error in a change of 4.1% among films, against a bar of 3.5% and 19% for predicting no change", "least_change_taken_as_resolved": "7%"}, "dielectric constant κ": {"bar": "missed, with an error in a change of 37% (45% among films), against a bar of 15% and 90% for predicting no change", "least_change_taken_as_resolved": "57%"}, "Tauc gap": {"bar": "missed, with an error in a change of 23%, against a bar of 9% and 39% for predicting no change", "least_change_taken_as_resolved": "26%"}, "mean bond length": {"bar": "missed, with an error in a change of 2.7% among films, against a bar of 2% and 22% for predicting no change", "least_change_taken_as_resolved": "4%"}, "mean coordination number": {"bar": "missed, with an error in a change of 13% (15% among films), against a bar of 10% and 69% for predicting no change", "least_change_taken_as_resolved": "17%"}}}, "atoms_in_the_cell": {"Hf": 21, "O": 66, "Si": 12}, "density_g_per_cm3": 6.893, "youngs_modulus_gpa": 121.077, "mean_coordination": 5.545, "mean_bond_length_angstrom": 1.979, "formation_energy_ev_per_atom": -3.413, "bulk_modulus_gpa": 89.997, "shear_modulus_gpa": 47.452, "failures": [], "structure_from_the_learned_potential": {"cubic_cell_side_angstrom": 10.764, "positions_angstrom": {"Hf": [[0.088, 2.471, 5.388], [6.875, 0.306, 3.143], [9.084, 5.132, 3.841], [9.426, 2.018, 8.46], [7.27, 10.229, 10.046], [1.017, 8.375, 4.42], [1.928, 5.164, 4.407], [9.372, 4.319, 0.097], [4.285, 9.601, 7.918], [3.107, 3.469, 1.563], [0.582, 6.586, 1.791], [10.591, 1.599, 2.449], [6.442, 2.819, 0.351], [9.02, 9.2, 1.852], [6.05, 3.443, 3.949], [3.076, 6.433, 7.285], [6.68, 7.282, 8.266], [9.477, 10.012, 6.999], [4.234, 1.78, 9.367], [2.768, 1.336, 3.91], [6.501, 6.231, 1.429]], "O": [[3.44, 5.578, 9.262], [3.145, 4.669, 6.168], [0.708, 0.93, 4.259], [2.421, 3.576, 10.434], [9.626, 5.444, 1.892], [9.211, 4.145, 7.588], [0.654, 9.941, 7.356], [9.736, 3.136, 3.86], [6.628, 1.481, 5.006], [1.989, 1.909, 2.146], [8.127, 8.268, 9.421], [6.989, 5.519, 7.413], [4.825, 7.4, 7.425], [5.887, 9.169, 8.991], [6.961, 10.202, 1.332], [0.196, 6.21, 3.909], [9.068, 5.959, 9.647], [4.208, 2.912, 3.353], [4.482, 9.808, 6.013], [10.528, 7.917, 8.538], [1.832, 4.918, 2.311], [0.197, 4.652, 5.914], [4.769, 7.164, 1.753], [5.903, 6.35, 9.958], [5.23, 3.213, 6.066], [3.155, 1.756, 5.813], [6.9, 5.06, 3.089], [9.218, 10.168, 0.019], [7.725, 4.141, 5.268], [10.303, 2.937, 1.13], [1.143, 5.954, 10.723], [2.015, 7.067, 5.664], [3.356, 0.066, 9.109], [3.884, 5.647, 3.838], [8.899, 0.417, 2.782], [6.21, 1.129, 9.969], [5.338, 0.949, 7.552], [0.456, 2.7, 7.389], [7.622, 9.284, 3.994], [2.523, 8.283, 8.176], [10.618, 8.424, 2.81], [8.427, 0.174, 8.467], [1.385, 5.38, 8.082], [0.373, 10.742, 1.391], [7.768, 7.668, 1.641], [0.1, 4.029, 9.346], [9.909, 8.846, 5.308], [2.281, 7.492, 2.886], [4.442, 2.155, 0.598], [8.339, 2.698, 10.028], [7.817, 8.58, 6.64], [2.478, 9.853, 4.327], [7.417, 4.568, 0.618], [1.076, 9.567, 10.001], [4.77, 4.729, 0.849], [10.132, 7.832, 0.477], [3.352, 2.97, 8.064], [5.487, 3.713, 9.431], [1.739, 3.199, 4.422], [10.755, 1.129, 9.595], [4.564, 8.143, 4.083], [9.532, 1.097, 6.38], [4.688, 0.067, 3.565], [8.349, 6.768, 4.708], [7.338, 2.667, 7.35], [6.715, 2.268, 2.412]], "Si": [[3.603, 3.127, 6.516], [1.073, 8.927, 8.539], [0.146, 4.33, 7.567], [4.114, 9.611, 4.491], [0.044, 10.659, 10.6], [7.739, 4.224, 6.881], [4.828, 5.091, 10.0], [9.525, 7.461, 9.782], [3.892, 7.063, 3.073], [1.662, 4.813, 9.707], [6.148, 1.865, 6.529], [8.31, 8.294, 5.084]]}}, "structure_relaxed_by_dft": {"cubic_cell_side_angstrom": 10.739, "positions_angstrom": {"Hf": [[0.078, 2.443, 5.379], [6.865, 0.318, 3.142], [9.073, 5.116, 3.835], [9.4, 2.008, 8.44], [7.235, 10.213, 10.024], [1.0, 8.35, 4.419], [1.914, 5.144, 4.395], [9.355, 4.322, 0.094], [4.271, 9.599, 7.906], [3.109, 3.468, 1.586], [0.578, 6.583, 1.782], [10.582, 1.603, 2.447], [6.444, 2.797, 0.364], [9.02, 9.207, 1.845], [6.026, 3.463, 3.947], [3.076, 6.427, 7.262], [6.669, 7.279, 8.239], [9.455, 9.97, 6.997], [4.196, 1.794, 9.38], [2.77, 1.304, 3.899], [6.504, 6.231, 1.413]], "O": [[3.428, 5.569, 9.245], [3.136, 4.663, 6.145], [0.71, 0.906, 4.253], [2.435, 3.554, 10.416], [9.605, 5.435, 1.881], [9.187, 4.123, 7.577], [0.684, 9.95, 7.295], [9.722, 3.127, 3.836], [6.612, 1.47, 5.0], [1.988, 1.892, 2.14], [8.096, 8.262, 9.416], [6.955, 5.499, 7.403], [4.819, 7.386, 7.405], [5.859, 9.143, 8.982], [6.957, 10.197, 1.333], [0.19, 6.211, 3.906], [9.073, 5.954, 9.594], [4.197, 2.887, 3.349], [4.491, 9.779, 5.995], [10.473, 7.97, 8.482], [1.804, 4.901, 2.306], [0.171, 4.639, 5.888], [4.764, 7.159, 1.731], [5.899, 6.34, 9.939], [5.211, 3.203, 6.054], [3.135, 1.74, 5.801], [6.895, 5.059, 3.074], [9.191, 10.17, 0.012], [7.713, 4.121, 5.258], [10.294, 2.938, 1.117], [1.14, 5.937, 10.692], [2.016, 7.045, 5.646], [3.33, 0.072, 9.101], [3.886, 5.589, 3.792], [8.893, 0.42, 2.787], [6.178, 1.134, 9.936], [5.303, 0.935, 7.54], [0.475, 2.689, 7.367], [7.592, 9.273, 4.0], [2.516, 8.268, 8.149], [10.596, 8.401, 2.803], [8.397, 0.171, 8.444], [1.38, 5.375, 8.054], [0.364, 10.696, 1.401], [7.768, 7.663, 1.637], [0.111, 4.009, 9.32], [9.866, 8.817, 5.301], [2.276, 7.456, 2.888], [4.447, 2.144, 0.636], [8.326, 2.683, 10.013], [7.778, 8.543, 6.645], [2.484, 9.812, 4.314], [7.403, 4.56, 0.605], [1.08, 9.554, 9.969], [4.754, 4.727, 0.862], [10.124, 7.833, 0.461], [3.328, 2.976, 8.048], [5.464, 3.695, 9.426], [1.731, 3.18, 4.406], [0.005, 1.137, 9.572], [4.555, 8.091, 4.084], [9.508, 1.085, 6.368], [4.692, 0.049, 3.549], [8.317, 6.741, 4.703], [7.308, 2.655, 7.348], [6.714, 2.287, 2.424]], "Si": [[3.581, 3.119, 6.499], [1.082, 8.944, 8.495], [0.146, 4.317, 7.547], [4.118, 9.567, 4.477], [0.047, 10.642, 10.578], [7.713, 4.208, 6.874], [4.82, 5.085, 9.987], [9.502, 7.466, 9.749], [3.887, 7.028, 3.052], [1.675, 4.795, 9.678], [6.124, 1.848, 6.519], [8.268, 8.267, 5.08]]}}, "run_times": ["melt and quench on the learned potential PET-MAD-S 1.6 (with VASP's single points, to correct its pressure), 6 runs (99 to 102 atoms): 6,212 to 6,735 s each on 4 vCPUs (AMD EPYC).", "r²SCAN+rVV10 relaxation in VASP, 6 runs (99 to 102 atoms): 261 to 898 s each on 16 vCPUs (AMD EPYC, Intel Xeon).", "r²SCAN response to a field in VASP, 4 runs (99 to 102 atoms): 1,062 to 1,777 s each on 16 vCPUs (AMD EPYC).", "r²SCAN+rVV10 force constants in VASP, 4 runs (99 to 102 atoms): 595 to 859 s each on 16 vCPUs (AMD EPYC, Intel Xeon).", "r²SCAN+rVV10 elastic constants in VASP, 6 runs (99 to 102 atoms): 763 to 1,126 s each on 16 vCPUs (AMD EPYC, Intel Xeon).", "HSE06 levels in VASP, 4 runs (99 to 102 atoms): 181 to 323 s each on 16 vCPUs (AMD EPYC).", "r²SCAN optical spectrum in VASP, 4 runs (99 to 102 atoms): 579 to 737 s each on 16 vCPUs (AMD EPYC)."]}